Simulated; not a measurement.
{"formula": "Zr6CoAs2", "space_group": "P-62m", "property": "surface energy and work function", "of": {"face": "(1 1 -2 0)", "terminations": ["Zr, with 2 Zr at 0.29 Å beneath it as cut", "2 Zr, with CoAs2 at 0.92 Å beneath it as cut"]}, "method": {"name": "r²SCAN on a slab", "program": "dft", "known_error": "In our r²SCAN tests, work functions were 0.2 eV too low on average and up to 0.7 (37 faces of 16 crystals), and five elements' mean surface energies within 21% of measurement; compounds' are untested."}, "notes": ["The slab has no spin, so any moment that Co would take up at the face is left out.", "The surface stress is rough: in our test on one face of a metal, it went from 0.8 to 1.9 N/m with the mesh and the thickness.", "The cut breaks 21.6 Zr–Zr (3.12 to 3.24 Å), 17.2 Zr–As (2.88 to 2.89 Å) and 2.2 Zr–Co (3.11 Å) bonds per nm², for the two new faces together.", "The slab's two sides differ, so its energy and stress are their means, and any pair of numbers is in the order of the terminations.", "The slab is bare and stoichiometric. A learned potential (PET-OMat) chose its cut and starting positions, from which r²SCAN relaxed it, with its middle held. A reconstruction may have been missed, and no other thickness was tried.", "The remaining notes are on the crystal's structure and ground state.", "r²SCAN puts the magnetic metals Cr, Fe and Co too low in energy beside many of their compounds, so one that has been made can seem unstable, most of all where that element is among its competing phases."], "values": {"mean_surface_energy_J_per_m2": 1.65, "work_function_eV": [3.8, 3.2], "mean_tensile_surface_stress_averaged_over_directions_N_per_m": 1.6, "outer_atoms_move_out_from_slab_middle_A": [{"Zr": 0.04}, {"Zr": -0.05}]}, "structure": {"cell": {"a": 7.508, "c": 3.568}, "sites": [["Zr", "3f", 0.4137, 0, 0], ["Zr", "3g", 0.7538, 0, 0.5], ["Co", "1a", 0, 0, 0], ["As", "2d", "1/3", "2/3", 0.5]], "relaxed_in": "r²SCAN", "starting_structure": "a calculated one from the Materials Project", "slab": {"atoms": 27, "thickness_A": 11.3, "surface_cell": {"a": 3.57, "b": 13.0, "gamma": 90.0}}}, "ground_state": {"method": "r²SCAN", "program": "dft", "energy_above_hull_meV_per_atom": 11, "magnetic_order": "none"}, "run_times": {"this_property": ["The learned potential PET-OMat, first guess at the structure, which DFT may not use (9 atoms): 14 s on 4 vCPUs (AMD EPYC).", "The learned potential PET-OMat, screening and relaxations of candidate slabs, 3 runs (at most 112 atoms): from 19 s (1 face) to 2.5 min (9 faces) on 16 vCPUs, summing to 3.5 min.", "r²SCAN relaxation in a fixed cell, 2 runs (cell with vacuum): 72 s (18 atoms, 55 k-points, 5 steps) and 2.1 min (27 atoms, 25 k-points, 7 steps) on 4 vCPUs.", "r²SCAN relaxation in a fixed cell (27 atoms, 33 k-points, cell with vacuum, 5 steps): 45 s on 16 vCPUs (AMD EPYC).", "r²SCAN single point, 5 runs: from 38 s (9 atoms, 1,216 k-points) to 4.9 min (9 atoms, 1,280 k-points) on 4 vCPUs, summing to 11 min.", "r²SCAN single point (27 atoms, 80 k-points, cell with vacuum): 4 s on one H100 GPU.", "Together these used 2.1 vCPU-hours and 4 s of an H100.", "These runs were for 3 cuts of its faces together."]}}